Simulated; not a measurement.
{"formula": "HfAu2", "space_group": "I4/mmm", "property": "relaxed structure and ground state", "method": {"name": "PBEsol", "program": "dft", "in_general": "The crystal is relaxed with density functional theory in a plane-wave PAW code, using PBEsol, a GGA functional, with spin. DFT starts from a learned potential's guess (PET-MAD or PET-OMat) where that lies near the starting structure, and from the starting structure too where the guess goes far. A few collinear magnetic orders are tried wherever a moment survives, and the relaxation keeps the starting symmetry unless such an order lowers it. All this is at 0 K, for perfectly ordered crystals, without zero-point energy, spin–orbit coupling, a Hubbard U or long-range dispersion forces."}, "values": {"volume_Å3_per_atom": 17.96, "density_g_per_cm3": 17.65, "formation_energy_eV_per_atom": -0.611, "band_gap_eV": 0.0, "magnetic_order": "none"}, "structure": {"cell": {"a": 3.526, "c": 8.668}, "sites": [["Hf", "2a", 0, 0, 0], ["Au", "4e", 0, 0, 0.3322]], "relaxed_in": "PBEsol", "starting_structure": "a calculated one from the Materials Project", "before_relaxation": {"space_group": "I4/mmm", "cell": {"a": 3.546, "c": 8.713}, "sites": [["Hf", "2a", 0, 0, 0], ["Au", "4e", 0, 0, 0.3326]]}}, "notes_on_the_results": {"notes": ["Relaxed HfAu₂: space group I4/mmm, 3 atoms in the primitive cell, 17.96 Å³ per atom, 17.65 g/cm³", "Neighbours: Hf has 10 Au (2 at 2.88 and 8 at 2.89 Å) and 4 Hf at 3.53 Å. Au has 5 Au (4 at 2.87 and 1 at 2.91 Å) and 5 Hf (1 at 2.88 and 4 at 2.89 Å).", "Formation energy: −0.611 eV per atom, from hcp Hf (space group P6_3/mmc) and fcc Au (space group Fm-3m).", "Magnetism: no moments. No lower state came from starting with parallel spins.", "Band gap (PBEsol): none, so it is a metal. The density of states at the Fermi level, averaged over about 0.1 eV, is 0.52 per eV per atom."]}, "run_times": {"this_calculation": ["PBEsol single point, 4 runs (3 atoms): from 3 s (200 k-points, spin-polarised) to 4 s (576 k-points, spin-polarised, light settings) on 4 vCPUs (AMD EPYC), summing to 14 s.", "PBEsol relaxation, 2 runs (3 atoms): 7 s (864 k-points, 6 steps) and 10 s (4,000 k-points, 4 steps) on 4 vCPUs (AMD EPYC).", "PBEsol single point with band energies (3 atoms, 864 k-points, bands at 348 k-points): 7 s on 4 vCPUs (AMD EPYC).", "Together these used 2.5 vCPU-minutes."]}}